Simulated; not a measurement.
{"formula": "C10H6N2O4", "space_group": "P-1", "property": "point defect", "of": {"defect": "S on O's site", "site": ["O", "2i", 0.293, 0.4278, 0.9242]}, "method": {"name": "r²SCAN+rVV10 supercell at one k-point, searched from several starting structures in PBEsol, relaxed in VASP, given its energies by single points in our DFT code, corrected for its size, and set against HSE06's band edges", "program": "VASP 6.6.1 for the supercells' structures, with our DFT code for their energies, our DFT code for the band edges and the permittivity, and pydefect 0.10.1 for the correction", "known_error": "This sort of defect wasn't checked systematically, but donors' levels deeper than 0.1 eV were 0.4 eV from measured ones on average, and anion vacancies' 0.6 eV; formation energies were 0.5 eV off for Schottky and Frenkel pairs, nearly all in halides, and a like calculation of neutral oxygen vacancies was 0.8 eV off. All those tests but the oxygen vacancies' had VASP's energies for the supercells, and not our DFT code's. The cells weren't relaxed again in our DFT code, which would usually change the energies only slightly."}, "notes": ["Charges from +2 to −2 were calculated, in a supercell of 88 atoms whose images lie 9.2 Å apart. There, at one mean-value k-point, away from Γ, VASP relaxed 18 defect structures with PBEsol, and then, with r²SCAN+rVV10, the best at each charge that the defect held. A relaxation stops, often at its first step in the second functional, once it is predicted to gain under 4 meV more in the first or 8 meV in the second, and that gain is counted. One that runs out of steps may have up to 50 meV left. The size correction (after Kumagai and Oba) uses a static permittivity of 2.7 to 4.7 by axis. Of three sites it is on the one that is lowest at a charge of 0, by 0.05 and 0.11 eV in PBEsol. Its other charges were started only there, and on another site its levels may differ. Of the four sites that O has, only three were calculated.", "The remaining notes are on the crystal's structure and ground state.", "In a crystal of molecules, the gap in r²SCAN+rVV10 was typically 35 to 45% narrower than by G₀W₀ in our tests."], "caution": "Some of these results are doubtful; see the notes after them.", "values": {"host_band_gap_eV": 2.84, "stable_charges": [0], "transition_levels": [], "formation_energy_with_fermi_level_at_valence_band_top_eV": {"+1": 0.12, "0": -0.09, "-1": 2.99}, "formation_energy_with_fermi_level_in_mid_gap_eV": -0.09, "growth_for_these_energies": {"chemical_potentials_from_elements_at_0_K_eV": {"S": 0.0, "O": -2.08}, "in_equilibrium_with": ["the phases into which the crystal would decompose, in its place", "elemental C", "elemental S", "solid C₃H₃O₃N₃ from the Materials Project", "solid CO₂ from the Materials Project"]}}, "structure": {"cell": {"a": 7.494, "b": 7.036, "c": 9.085, "alpha": 111.64, "beta": 104.01, "gamma": 91.12}, "sites": [["C", "2i", 0.0243, 0.192, 0.2433], ["C", "2i", 0.0602, 0.3358, 0.177], ["C", "2i", 0.0997, 0.2274, 0.4065], ["C", "2i", 0.1722, 0.5161, 0.2766], ["C", "2i", 0.2165, 0.4107, 0.5133], ["C", "2i", 0.2526, 0.5579, 0.4452], ["C", "2i", 0.3006, 0.468, 0.6851], ["C", "2i", 0.3696, 0.7424, 0.5438], ["C", "2i", 0.417, 0.6471, 0.7798], ["C", "2i", 0.4511, 0.7816, 0.7063], ["H", "2i", 0.0009, 0.6967, 0.952], ["H", "2i", 0.0692, 0.1127, 0.4519], ["H", "2i", 0.0653, 0.95, 0.8345], ["H", "2i", 0.2041, 0.6288, 0.2285], ["H", "2i", 0.3965, 0.8512, 0.4907], ["H", "2i", 0.4818, 0.6819, 0.908], ["O", "2i", 0.2071, 0.159, 0.6979], ["O", "2i", 0.293, 0.4278, 0.9242], ["O", "2i", 0.3349, 0.0112, 0.0551], ["O", "2i", 0.4021, 0.9061, 0.2556], ["N", "2i", 0.2648, 0.3424, 0.7747], ["N", "2i", 0.4203, 0.0322, 0.1943]], "relaxed_in": "r²SCAN+rVV10", "starting_structure": "a measured one from the Crystallography Open Database"}, "ground_state": {"method": "r²SCAN+rVV10", "program": "our DFT code", "energy_above_hull_meV_per_atom": 511, "magnetic_order": "none"}, "notes_on_the_results": {"notes": ["Aligned by the mean electrostatic potential, HSE06's valence-band top lies 0.27 eV below r²SCAN+rVV10's, and its conduction-band bottom 0.41 eV above r²SCAN+rVV10's, whose gap is 2.16 eV with the supercell's settings. Unless it is said below, a deep level stays put while those edges move, so its depth changes by that edge's shift.", "The formation energies and levels are from single points in our DFT code with r²SCAN+rVV10, at the same k-point, on the structures that VASP relaxed: the perfect cell's and the defect's at charges of +2, +1, 0 and −1. The elements' energies are our DFT code's too, as the chemical potentials are. The structures, the spins and the orbitals that decide which states count are VASP's. So are r²SCAN's own gap and band edges above.", "The defect is neutral at every Fermi level, with no level in the gap. No positive state was found to be stable in the gap (though the crossing (+1/0) lies only 0.21 eV inside the valence band). No negative state was found to be stable in the gap (though the crossing (0/−1) lies only 0.24 eV inside the conduction band).", "At a charge of 0, it has 1 N at 1.63 Å, where O had 1 N at 1.23 Å, and lies 0.3 Å off the site.", "At a charge of +2 it or the atoms near it can rearrange, but the best such structure that was found didn't come out stable: it has 1 N at 1.77 Å and 1 C at 1.88 Å, where O had 1 N at 1.23 Å, and lies 1.4 Å off the site, and one H atom has moved 0.9 Å away from the defect's site.", "By these energies the crystal can't form from H₂, N₂ and O₂ at 1000 K and 1 bar (−0.71 eV for H, −1.03 eV for N and −1.10 eV for O), so, of the growths that its competing phases allow, the one that needs the least of those gases is taken, whether or not it is the best. These energies put the crystal 511 meV per atom above its competing phases of other formulas, so it is taken as level with them, which narrows the chemical potentials' range or fixes them.", "No growth is in equilibrium with so unstable a crystal. Its own atoms' chemical potentials are on average 0.51 eV higher than those that are used, and one element's may be many times that, which would shift the formation energies, but not the levels. The supercell's shape and volume were held, and the strain around this S reaches its images, so the formation energies may be too high or too low. When neutral it costs about nothing, so it mixes freely with the host.", "At a charge of −1, where it isn't stable, the last carriers may be the band's own, which only so small a cell holds near the defect. An electron that might trap itself beside it wasn't sought. Only the nearest neighbours are listed, so longer bonds may be left out. HSE06 often makes so wide a gap too narrow, by a few tenths of an eV or, in the widest, by over 2 eV, so levels may lie further from one edge or both than is given, and one just inside the true gap may be missed. The edges' error also passes into the formation energies of charged states, and of those with a shallow or localised carrier.", "At one or more charges, the potentials at the distant atoms, on which the correction for the supercell's size is aligned, disagree among themselves. So that correction is unusually uncertain there, and the values that it's likeliest to spoil aren't given.", "The remaining notes are on the crystal's structure and ground state.", "The crystal's relaxation moved far from the starting structure.", "Its volume ends 10% smaller and its cell's b ends 9% shorter than in the measured structure from which it began. The calculation leaves out thermal and zero-point expansion."]}, "run_times": {"this_property": ["Our DFT code, r²SCAN single point, 2 runs (44 atoms): 10 s (96 k-points) and 11 s (36 k-points) on 16 vCPUs (AMD EPYC).", "Our DFT code, r²SCAN single point with band energies, 3 runs (44 atoms): from 11 s (48 k-points, bands at 4 k-points) to 17 s (36 k-points, bands at 69 k-points) on 16 vCPUs, summing to 40 s.", "Our DFT code, HSE06 single point with band energies (44 atoms, 36 k-points, bands at 3 k-points): 4.1 min on 32 vCPUs (Intel Xeon).", "Our DFT code, r²SCAN DFPT Γ-point phonons, permittivity and Born charges with their ground state (44 atoms, 36 k-points, further k-points of its own for the field's response): 2.9 min on 16 vCPUs (Intel Xeon).", "pydefect, finite-size charge corrections, 15 runs: 2 to 3 s each on 4 vCPUs (Intel Xeon), summing to 33 s.", "Our DFT code, r²SCAN+rVV10 single point, 5 runs (88 atoms, 1 k-point): from 16 s to 63 s (spin-polarised, charged cell) on 4 vCPUs (Intel Xeon), summing to 3.1 min.", "Our DFT code, r²SCAN+rVV10 single point with band energies (44 atoms, 48 k-points, bands at 4 k-points): 37 s on 4 vCPUs (Intel Xeon).", "Its runs, timed or not, include those on the perfect crystal, and any on an element, but not those behind its hull of competing phases."]}}